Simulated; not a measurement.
{"formula": "Na5NbO5", "space_group": "C2/c", "property": "elastic stiffness", "method": {"name": "r²SCAN, from the stresses under strains of about 1% with the atoms relaxed, at 0 K", "program": "dft", "known_error": "In our tests of r²SCAN on semiconductors and insulators without moments, the bulk modulus was typically 6% from the measured one (167 crystals), and the shear modulus 4%, mostly too high (57)."}, "notes": ["The constants are the independent ones, in Voigt's notation, with x along a and y in the plane of a and b.", "The first three moduli are a polycrystal's, as Hill's means of Reuss's and Voigt's bounds, and they give the sound speeds and the Debye temperature. The hydrostatic bulk modulus is a single crystal's, in the limit of zero pressure. The minimum conductivity is Cahill's estimate of what vibrations alone would carry in the same solid fully disordered, at high temperature, and isn't the crystal's.", "An elastically stable crystal can still have unstable vibrations.", "The remaining notes are on the crystal's structure and ground state.", "In a wide-gap oxide of Ti, V, Nb, Ta, Mo or W, the gap in r²SCAN is typically 0 to 15% below the measured edge of absorption, by our tests."], "caution": "The crystal's structure or ground state is in some doubt; see the notes after the results.", "structure": {"cell": {"a": 6.268, "b": 10.183, "c": 9.991, "beta": 106.73}, "sites": [["Na", "4e", 0, 0.1689, 0.25], ["Na", "8f", 0.1656, 0.3416, 0.0783], ["Na", "8f", 0.1707, 0.1147, 0.5498], ["Nb", "4e", 0, 0.5918, 0.25], ["O", "4e", 0, 0.406, 0.25], ["O", "8f", 0.132, 0.3295, 0.6182], ["O", "8f", 0.2027, 0.1072, 0.1044]], "relaxed_in": "r²SCAN", "starting_structure": "a measured one from the Crystallography Open Database"}, "values": {"bulk_modulus_GPa": 60.9, "shear_modulus_GPa": 31.4, "young_modulus_GPa": 80.5, "poisson_ratio": 0.28, "elastically_stable": true, "elastic_constants_GPa": {"C11": 129, "C12": 43.8, "C13": 26.2, "C22": 76.8, "C23": 52.9, "C33": 103, "C44": 36.4, "C55": 42.1, "C66": 32.7, "C15": 0.6, "C25": -11.0, "C35": -1.6, "C46": 8.0}, "density_g_per_cm3": 3.13, "hydrostatic_bulk_modulus_GPa": 60.2, "bulk_modulus_bounds_GPa": [60.2, 61.6], "shear_modulus_bounds_GPa": [28.3, 34.6], "universal_anisotropy_index": 1.1, "bulk_over_shear_modulus": 1.94, "young_moduli_along_x_y_z_GPa": [102, 39.4, 65.1], "linear_compressibilities_along_x_y_z_per_TPa": [4.18, 7.66, 4.76], "longitudinal_sound_speed_km_per_s": 5.73, "transverse_sound_speed_km_per_s": 3.17, "mean_sound_speed_km_per_s": 3.53, "debye_temperature_K": 437, "minimum_lattice_thermal_conductivity_W_per_m_K": 1.2}, "ground_state": {"method": "r²SCAN", "program": "dft", "energy_above_hull_meV_per_atom": 0, "magnetic_order": "none"}, "notes_on_the_results": {"notes": ["The remaining notes are on the crystal's structure and ground state.", "Learned potentials relaxed some other structures of this formula and put them higher, and DFT didn't calculate them, so one may still be lower."]}, "run_times": {"this_property": ["r²SCAN relaxation in a fixed cell for the elastic constants, 9 runs (22 atoms, 63 k-points): from 11 s (3 steps) to 21 s (5 steps) on 16 vCPUs (AMD EPYC), summing to 2.4 min."]}}